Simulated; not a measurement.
{"formula": "Mg2Ru2Ga", "space_group": "P4/mbm", "property": "magnetocrystalline anisotropy and orbital moments", "method": {"name": "r²SCAN with spin–orbit coupling, in the projected form, by second variation, summed by tetrahedra, without the spins' canting", "program": "dft", "known_error": "On 20 ferromagnetic metals in our tests, given their measured structures and orders, it had the measured easy direction for 16 and the anisotropy constant within a factor of two for 10, but another order can reverse its sign. r²SCAN has no unique form for spins that can tilt. On 60 random magnets with small cells, in the DFT code but with smearing, older PAW data and coarser k-meshes, the spin–orbit part in its multicollinear form, which we trust less, differed from the projected form's by a median of 21%, and had the other sign for 6."}, "notes": ["The anisotropy field is 2K/M, the magnetic hardness is √(K/μ₀M²), and the bound on the energy product is for a coercivity as large as that field.", "The anisotropy is for 0 K, and includes the dipolar energy. We haven't tested the orbital moments against measurements.", "The remaining notes are on the crystal's structure and ground state.", "r²SCAN can give a metal moments that are too large, or that the real one lacks, and can choose the wrong order."], "caution": "The crystal's structure or ground state is in some doubt; see the notes after the results.", "structure": {"cell": {"a": 6.314, "c": 4.217}, "sites": [["Mg", "4g", 0.1661, 0.6661, 0], ["Ru", "4h", 0.3646, 0.8646, 0.5], ["Ga", "2b", 0, 0, 0.5]], "relaxed_in": "r²SCAN", "starting_structure": "a calculated one from the Alexandria database"}, "values": {"anisotropy_constant_MJ_per_m3": 1.85, "anisotropy_energy_meV_per_magnetic_atom": 0.48, "easy_axis": "c", "direction_is_clear_of_the_k_point_error": true, "anisotropy_field_T": 23, "magnetic_hardness_parameter": 7.41, "bound_on_the_energy_product_kJ_per_m3": 8, "spin_magnetisation_T": 0.21, "orbital_moments_μB": {"spins along c": {"Ru": 0.05, "Ga": -0.002}, "spins along a": {"Ru": 0.052, "Ga": 0.002}}}, "ground_state": {"method": "r²SCAN", "program": "dft", "energy_above_hull_meV_per_atom": 68, "magnetic_order": "ferromagnetic"}, "notes_on_the_results": {"notes": ["Spin–orbit coupling is added to the collinear state by second variation. In r²SCAN the spin moments within atomic spheres are Ru 0.72 μB.", "The easy axis is c. Spins at right angles to it, along a, cost 0.48 meV per magnetic atom more, so K = 1.85 MJ/m³, to within about 0.05 from the k-points and how they are summed.", "In meV per magnetic atom, the energy along a less that along c is made of +0.48 from spin–orbit coupling in second variation with smearing, +0.01 from removing the smearing and +0.00 from the dipolar fields between the atoms (without a sample's shape). Half the change in each element's spin–orbit energy is Mg +0.00, Ru +0.45, Ga +0.00. That splits what two elements cause together equally between them, and would add up to the first part if second order were exact.", "Orbital moments are means over a site's atoms, projected on orthogonalised (Löwdin) atomic orbitals, in second variation, and positive where parallel to the atom's spin.", "The dipolar part is summed over the spin density of the run without spin–orbit coupling. It leaves out each atom's field on itself, taking an atom to be all the points that lie nearest to it.", "In its projected form, r²SCAN sees the spin density only along the direction that is being tested, so a tilt of the spins away from that direction has no exchange field. Symmetry lets the spins cant when they lie along some of these directions. The projected form leaves out the energy of that canting, which can exceed the whole anisotropy, and reverse its sign.", "The finest k-mesh has 2,000 points. The directions' energies are summed on it by tetrahedra, which have no smearing but converge more slowly with the k-mesh. The density, the spin and orbital moments and the elements' shares have a Gaussian smearing of 0.1 eV. The PAW data and the cutoff, of 495 eV, are the defaults of the DFT code.", "The remaining notes are on the crystal's structure and ground state.", "The ground state leaves out spin–orbit coupling, which is strong on Ru, and can change or remove the moments, and with them the order and any gap."]}, "run_times": {"this_property": ["r²SCAN single point (10 atoms, 250 k-points, spin-polarised): 16 s on 4 vCPUs (Intel Xeon).", "NumPy and SciPy, dipolar sum over the spin density: 4 s on 4 vCPUs (Intel Xeon).", "r²SCAN single point with force-theorem magnetic anisotropy, continued from the converged state (10 atoms, 250 k-points, 2,000-point k-mesh for the non-self-consistent bands, spin-polarised): 1.8 min on 4 vCPUs (Intel Xeon).", "Together these used 8.6 vCPU-minutes."]}}